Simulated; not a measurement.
{"formula": "Na2YIO6", "space_group": "P2_1/c", "property": "electric field gradients and quadrupole couplings", "method": {"name": "r²SCAN", "program": "dft", "known_error": "In our tests on 74 crystals, 83 quadrupole couplings of various elements lay typically 10% from the measured ones, and within 25% four times in five, though small ones can be far off."}, "notes": ["The gradients are for atoms at rest. Vzz is the tensor's principal value of largest size. A coupling is the size of eQVzz/h, for the isotope's tabulated quadrupole moment Q (Stone, IAEA, INDC(NDS)-0833, 2021). A site's number counts its element's sites in the structure's order.", "Spin–orbit coupling is left out, which can move the gradients at and beside I. In our tests it moved some heavy elements' by next to nothing, and Bi's in Bi₂Se₃ by over half.", "The remaining notes are on the crystal's structure and ground state.", "The gap in r²SCAN is typically 20 to 30% too narrow, by our tests."], "caution": "Some of these results are doubtful; see the notes after them.", "values": {"sites": {"Na": {"Vzz_1e21_V_per_m2": -0.68, "asymmetry": 0.18, "isotope": "23Na", "quadrupole_coupling_size_MHz": 1.71, "highest_NQR_line_MHz": 0.862}, "Y": {"Vzz_1e21_V_per_m2": 1.85, "asymmetry": 0.9}, "I": {"Vzz_1e21_V_per_m2": -0.54, "asymmetry": 0.81, "Vzz_axis": "at 31° to its shortest bond (to O)", "isotope": "127I", "quadrupole_coupling_size_MHz": 9.05, "highest_NQR_line_MHz": 2.47}, "O1": {"Vzz_1e21_V_per_m2": 14.3, "asymmetry": 0.02, "isotope": "17O", "quadrupole_coupling_size_MHz": 8.84, "highest_NQR_line_MHz": 2.65}, "O2": {"Vzz_1e21_V_per_m2": 14.1, "asymmetry": 0.04, "isotope": "17O", "quadrupole_coupling_size_MHz": 8.73, "highest_NQR_line_MHz": 2.62}, "O3": {"Vzz_1e21_V_per_m2": 14.3, "asymmetry": 0.03, "isotope": "17O", "quadrupole_coupling_size_MHz": 8.87, "highest_NQR_line_MHz": 2.66}}}, "structure": {"cell": {"a": 5.57, "b": 5.678, "c": 9.698, "beta": 124.89}, "sites": [["Na", "4e", 0.258, 0.038, 0.7492], ["Y", "2a", 0, 0, 0], ["I", "2d", 0.5, 0, 0.5], ["O", "4e", 0.1841, 0.0289, 0.2737], ["O", "4e", 0.2718, 0.6852, 0.0436], ["O", "4e", 0.3714, 0.2286, 0.05]], "relaxed_in": "r²SCAN", "starting_structure": "a calculated one from the Alexandria database"}, "ground_state": {"method": "r²SCAN", "program": "dft", "energy_above_hull_meV_per_atom": 0, "magnetic_order": "none"}, "notes_on_the_results": {"notes": ["By Löwdin's projections, I's p orbital along the axis of Vzz holds 0.83 electrons, and the two across it 0.82 each on average. These counts move charge from anions to cations, so they compare only between sites with like neighbours, and to about 0.03 electron. In our tests an imbalance of under 0.2 electron followed the gradient poorly.", "Where the asymmetry is near 1, Vzz's sign and axis say little."]}, "run_times": {"this_property": ["r²SCAN single point with electric field gradients (20 atoms, 150 k-points): 12 s on 16 vCPUs (Intel Xeon).", "r²SCAN single point (20 atoms, 150 k-points): 10 s on 16 vCPUs (Intel Xeon).", "Together these used 5.9 vCPU-minutes."]}}